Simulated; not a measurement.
{"formula": "Mn4O7F", "space_group": "P1", "property": "Bader charges", "method": {"name": "r²SCAN+U (U = 1.7 eV on Mn), with Bader's analysis of the density", "program": "our DFT code", "known_error": "In our tests on over 100 crystals, our DFT code's and VASP's mean charges of an element differed by 0.01 e in the median, and by about 0.3 e at most, in perchlorates, where our DFT code's match a calculation with all the electrons."}, "notes": ["Sites are numbered by element in the order of the structure's list, and are given only where an element's atoms differ by 0.05 e or more.", "A Bader charge is not an oxidation state: in a salt it's usually smaller, and in an alloy it also counts how the atoms share the space.", "Our own script averages the atoms' charges, and gives any maximum of the density on a bond between two like atoms of a non-metal or metalloid to those atoms.", "Electrons between the atoms, as in an electride, count as an atom's unless the density has a maximum there.", "The remaining notes are on the crystal's structure and ground state.", "r²SCAN+U can choose the wrong magnetic order, or give one to a crystal that really has none."], "caution": "The crystal's structure or ground state is in some doubt; see the notes after the results.", "structure": {"cell": {"a": 4.399, "b": 4.859, "c": 5.397, "alpha": 89.51, "beta": 88.32, "gamma": 89.4}, "sites": [["Mn", "1a", 0, 0, 0], ["Mn", "1a", 0.0041, 0.4826, 0.6939], ["Mn", "1a", 0.5083, 0.9791, 0.4996], ["Mn", "1a", 0.5191, 0.4758, 0.2227], ["O", "1a", 0.2459, 0.157, 0.746], ["O", "1a", 0.2771, 0.1563, 0.2453], ["O", "1a", 0.2832, 0.6539, 0.47], ["O", "1a", 0.7306, 0.3021, 0.463], ["O", "1a", 0.7495, 0.8093, 0.2463], ["O", "1a", 0.7799, 0.8198, 0.7471], ["O", "1a", 0.7801, 0.3178, 0.9726], ["F", "1a", 0.2562, 0.6684, 0.985]], "relaxed_in": "r²SCAN+U (U = 1.7 eV on Mn)", "starting_structure": "a calculated one from the Materials Project"}, "values": {"mean_charges_e": {"Mn": 2.01, "O": -1.04, "F": -0.73}, "charges_of_unlike_sites_e": {"Mn1": 2.04, "Mn2": 1.93, "Mn3": 2.03, "Mn4": 2.03, "O1": -1.05, "O2": -1.03, "O3": -1.07, "O4": -1.01, "O5": -1.05, "O6": -1.05, "O7": -1.04}, "mean_basin_volumes_Å3": {"Mn": 6.9, "O": 11.0, "F": 10.4}}, "ground_state": {"method": "r²SCAN+U", "program": "our DFT code", "energy_above_hull_meV_per_atom": 54, "magnetic_order": "ferromagnetic"}, "notes_on_the_results": {"notes": ["The remaining notes are on the crystal's structure and ground state.", "The crystal comes out as a metal with its U, which suits insulators: a U favours moments, and an order of charges or orbitals that would open a gap can be missed."]}, "run_times": {"this_property": ["Our DFT code, r²SCAN+U single point with Bader charges (12 atoms, 756 k-points, spin-polarised): 2.7 min on 16 vCPUs (Intel Xeon)."]}}